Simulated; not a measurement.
{"formula": "SrNpF6", "space_group": "Fm-3m", "property": "band gap", "method": {"name": "HSE06, without phonons or spin–orbit coupling", "program": "dft", "known_error": "We have no test on such magnets, and in our tests on four magnetic dioxides of actinides HSE06 missed the measured gap by 0.3 eV on average."}, "notes": ["The least direct gap is taken within one spin.", "Spin–orbit coupling, which is left out, splits a partly filled f shell, and may change this gap markedly.", "The remaining notes are on the crystal's structure and ground state.", "A partly filled 5f shell has several states in r²SCAN, and a calculation can end in one that is up to 0.1 eV per atom above the lowest, with another gap and another ranking of the magnetic orders.", "The ground state's moments on neptunium are the spins alone, without the orbital moments that spin–orbit coupling brings. The real moments on neptunium, and their order, may be quite different, or they may vanish.", "r²SCAN puts the filled 5f levels of neptunium too high and the empty ones too low, so the real gap may be much wider than r²SCAN's, as it was by 1.5 to 2 eV in our tests of three dioxides.", "r²SCAN can choose the wrong magnetic order, or give one to a crystal that really has none."], "caution": "Some of these results are doubtful; see the notes after them.", "values": {"band_gap_eV": 4.25, "gap_type": "indirect, but nearly direct", "valence_top_at": "L", "conduction_bottom_at": "Γ", "least_direct_gap_eV": 4.26, "least_direct_gap_at": "L", "band_gap_with_spin_orbit_eV": null}, "structure": {"cell": {"a": 9.172}, "sites": [["Sr", "4a", 0, 0, 0], ["Np", "4b", 0.5, 0.5, 0.5], ["F", "24e", 0.2633, 0, 0]], "relaxed_in": "r²SCAN", "starting_structure": "a calculated one from the Open Quantum Materials Database"}, "ground_state": {"method": "r²SCAN", "program": "dft", "energy_above_hull_meV_per_atom": 89, "band_gap_eV": 2.08, "band_gap_with_spin_orbit_eV": 1.97, "magnetic_order": "ferromagnetic", "kind_of_order_is_decided_in_this_method": false}, "notes_on_the_results": {"notes": ["Both edges belong to the majority spin.", "HSE06's state is the lower of two that were found with the d or f orbitals filled differently, by 192 meV per atom.", "HSE06 with spin–orbit coupling isn't set up here for magnets. The change that the coupling makes in r²SCAN would leave a gap of 4.13 eV, but what it does to this partly filled shell there needn't hold in HSE06.", "The remaining notes are on the crystal's structure and ground state.", "The crystal lies 89 meV per atom above another structure of this formula, one from our own calculations in space group P2_1/m.", "The magnetic order is undecided, since the lowest states are too close to rank with confidence."]}, "run_times": {"this_property": ["HSE06 single point, 2 runs (8 atoms, 4×4×4 k-mesh, spin-polarised): 17 to 26 s each on 16 vCPUs (AMD EPYC).", "PBEsol+U single point, 3 runs (8 atoms, 16 k-points, spin-polarised): 3 to 8 s each on 4 vCPUs (Intel Xeon), summing to 16 s.", "PBEsol+U search for the lowest filling of the orbitals (8 atoms, 16 k-points, spin-polarised, light settings): 35 s on 4 vCPUs (Intel Xeon).", "Together these used 15 vCPU-minutes."]}}